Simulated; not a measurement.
{"formula": "Ag2BiGaS4", "space_group": "Pmn2_1", "property": "elastic stiffness", "method": {"name": "r²SCAN, from the stresses under strains of about 1% with the atoms relaxed, at 0 K", "program": "dft", "known_error": "In our tests of r²SCAN on semiconductors and insulators without moments, the bulk modulus was typically 6% from the measured one (167 crystals), and the shear modulus 4%, mostly too high (57)."}, "notes": ["The constants are the independent ones, in Voigt's notation, with x along a and y in the plane of a and b.", "The first three moduli are a polycrystal's, as Hill's means of Reuss's and Voigt's bounds, and they give the sound speeds and the Debye temperature. The hydrostatic bulk modulus is a single crystal's, in the limit of zero pressure. The minimum conductivity is Cahill's estimate of what vibrations alone would carry in the same solid fully disordered, at high temperature, and isn't the crystal's.", "An elastically stable crystal can still have unstable vibrations.", "The values leave out spin–orbit coupling.", "The remaining notes are on the crystal's structure and ground state.", "r²SCAN puts Cu's and Ag's filled d levels too high, so such a compound's gap is typically 0.6 to 1.1 eV too narrow, and can close.", "With spin–orbit coupling a gap in r²SCAN is usually too narrow, so it needn't be nearer the real one than the gap without."], "structure": {"cell": {"a": 8.981, "b": 6.713, "c": 6.372}, "sites": [["Ag", "4b", 0.2525, 0.1904, 0], ["Bi", "2a", 0, 0.2894, 0.478], ["Ga", "2a", 0, 0.6644, 0.9985], ["S", "2a", 0, 0.3396, 0.8871], ["S", "2a", 0, 0.6616, 0.3638], ["S", "4b", 0.2084, 0.8213, 0.8944]], "relaxed_in": "r²SCAN", "starting_structure": "a calculated one from the Alexandria database"}, "values": {"bulk_modulus_GPa": 46.8, "shear_modulus_GPa": 13.1, "young_modulus_GPa": 35.8, "poisson_ratio": 0.37, "elastically_stable": true, "elastic_constants_GPa": {"C11": 114, "C12": 47.3, "C13": 49.1, "C22": 51.7, "C23": 24.5, "C33": 69.5, "C44": 6.4, "C55": 14.1, "C66": 13.3}, "density_g_per_cm3": 5.38, "hydrostatic_bulk_modulus_GPa": 40.7, "bulk_modulus_bounds_GPa": [40.7, 52.9], "shear_modulus_bounds_GPa": [11.8, 14.3], "universal_anisotropy_index": 1.4, "bulk_over_shear_modulus": 3.59, "young_moduli_along_x_y_z_GPa": [57.9, 31.7, 47.7], "linear_compressibilities_along_x_y_z_per_TPa": [-2.72, 16.9, 10.3], "longitudinal_sound_speed_km_per_s": 3.45, "transverse_sound_speed_km_per_s": 1.56, "mean_sound_speed_km_per_s": 1.76, "debye_temperature_K": 181, "minimum_lattice_thermal_conductivity_W_per_m_K": 0.44}, "ground_state": {"method": "r²SCAN", "program": "dft", "energy_above_hull_meV_per_atom": 54, "magnetic_order": "none"}, "run_times": {"this_property": ["r²SCAN relaxation in a fixed cell for the elastic constants, 7 runs (16 atoms, 72 k-points): from 23 s (5 steps) to 45 s (6 steps) on 16 vCPUs (AMD EPYC), summing to 4.4 min."]}}